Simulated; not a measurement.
{"formula": "Tl3(B12H12)Cl", "space_group": "R-3m", "property": "electric field gradients and quadrupole couplings", "method": {"name": "r²SCAN", "program": "dft", "known_error": "In our tests on 74 crystals, 83 quadrupole couplings of various elements lay typically 10% from the measured ones, and within 25% four times in five, though small ones can be far off."}, "notes": ["The gradients are for atoms at rest. Vzz is the tensor's principal value of largest size. A coupling is the size of eQVzz/h, for the isotope's tabulated quadrupole moment Q (Stone, IAEA, INDC(NDS)-0833, 2021). A site's number counts its element's sites in the structure's order.", "Spin–orbit coupling is left out, which can move the gradients at and beside Tl. In our tests it moved some heavy elements' by next to nothing, and Bi's in Bi₂Se₃ by over half.", "We haven't compared a gradient at Tl with measurement, so the known error doesn't cover it.", "Our tests had no ²H.", "The remaining notes are on the crystal's structure and ground state.", "Without spin–orbit coupling, the gap in r²SCAN of a halide of Tl or Pb is typically about 10% too narrow.", "With spin–orbit coupling a gap in r²SCAN is usually too narrow, so it needn't be nearer the real one than the gap without."], "structure": {"cell": {"a": 9.954, "c": 11.128}, "sites": [["Tl", "9d", 0.5, 0, 0.5], ["B", "18h", 0.0592, 0.9408, 0.3797], ["B", "18h", 0.0961, 0.9039, 0.5286], ["H", "18h", 0.1009, 0.8991, 0.294], ["H", "18h", 0.1642, 0.8358, 0.5511], ["Cl", "3a", 0, 0, 0]], "relaxed_in": "r²SCAN", "starting_structure": "a guess, made by putting other elements into another crystal's structure, and relaxing or resizing it with learned potentials"}, "values": {"sites": {"Tl": {"Vzz_1e21_V_per_m2": -6.51, "asymmetry": 0.16}, "B1": {"Vzz_1e21_V_per_m2": -0.78, "asymmetry": 0.05, "isotope": "11B", "quadrupole_coupling_size_MHz": 0.765, "highest_NQR_line_MHz": 0.383}, "B2": {"Vzz_1e21_V_per_m2": -0.7, "asymmetry": 0.06, "isotope": "11B", "quadrupole_coupling_size_MHz": 0.687, "highest_NQR_line_MHz": 0.344}, "H1": {"Vzz_1e21_V_per_m2": 1.98, "asymmetry": 0.04, "isotope": "2H", "quadrupole_coupling_size_MHz": 0.137, "highest_NQR_line_MHz": 0.104}, "H2": {"Vzz_1e21_V_per_m2": 1.93, "asymmetry": 0.02, "isotope": "2H", "quadrupole_coupling_size_MHz": 0.134, "highest_NQR_line_MHz": 0.101}, "Cl": {"Vzz_1e21_V_per_m2": -0.59, "asymmetry": 0.0, "Vzz_axis": "along c", "isotope": "35Cl", "quadrupole_coupling_size_MHz": 1.17, "highest_NQR_line_MHz": 0.587}}}, "ground_state": {"method": "r²SCAN", "program": "dft", "energy_above_hull_meV_per_atom": 2, "magnetic_order": "none"}, "notes_on_the_results": {"notes": ["By Löwdin's projections, Cl's p orbital along the axis of Vzz holds 1.86 electrons, and the two across it 1.84 each on average. These counts move charge from anions to cations, so they compare only between sites with like neighbours, and to about 0.03 electron. In our tests an imbalance of under 0.2 electron followed the gradient poorly."]}, "run_times": {"this_property": ["r²SCAN single point with electric field gradients (28 atoms, 128 k-points): 13 s on 4 vCPUs (Intel Xeon).", "r²SCAN single point (28 atoms, 128 k-points): 16 s on 4 vCPUs (Intel Xeon).", "Together these used 1.9 vCPU-minutes."]}}